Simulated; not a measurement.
{"formula": "La2PdZn3Ga4", "space_group": "P-4m2", "property": "relaxed structure and formation energy", "method": {"name": "r²SCAN", "program": "dft", "known_error": "On alloys and other crystals with few anions or none in our tests, it missed measured formation enthalpies by 0.05 eV per atom and volumes by 1.5% on average. Its competing phases and elements may have used any of our builds. Put on one zero, their energies agreed within 0.13 meV per atom in nine of ten, but about one magnetic run in fifty ended in another state."}, "notes": ["A learned potential took the relaxation's first steps, and DFT finished it. No distortion of lower symmetry was looked for, except any that an order of spins or orbitals brings, so the crystal may be unstable against one.", "The hull is built from a list of measured and predicted phases of these elements, in the same method. Most of those were relaxed by a learned potential and then loosely by DFT, which in a few left the potential's cell as it was.", "In our tests the cohesive energies of 22 transition metals missed by 0.4 eV per atom on average, and a compound carries its elements' errors in proportion.", "The states at the Fermi level are averaged over about 0.1 eV.", "A label such as Zn1 counts that element's sites, in the structure's order.", "Our list of phases has no other structure of this formula, so none was compared."], "values": {"formation_energy_eV_per_atom": -0.633, "energy_above_hull_meV_per_atom": 32, "cohesive_energy_eV_per_atom": 3.41, "band_gap_eV": 0.0, "states_at_fermi_level_per_eV_per_atom": 0.38, "unenhanced_sommerfeld_coefficient_mJ_per_K2_per_mol_of_atoms": 0.9, "density_g_per_cm3": 7.3, "volume_Å3_per_atom": 19.53, "magnetic_order": "none", "dimensions_of_bonding": 3, "is_polar": false, "nearest_neighbours_Å": {"Zn–Ga": 2.5, "Pd–Ga": 2.54, "La–Zn": 3.29}, "neighbours": {"La": "6 Zn (4 at 3.29 and 2 at 3.39 Å), 8 Ga (4 at 3.31 and 4 at 3.40 Å) and 2 Pd at 3.39 Å", "Pd": "4 Ga at 2.54 Å, 4 Zn at 3.05 Å and 4 La at 3.39 Å [distorted cuboctahedron]", "Zn1": "4 Ga at 2.54 Å, 4 Pd at 3.05 Å and 4 La at 3.39 Å [distorted cuboctahedron]", "Zn2": "5 Ga (1 at 2.50 and 4 at 2.57 Å) and 4 La at 3.29 Å", "Ga1 and Ga2": "4 Zn at 2.57 Å, 4 Ga at 3.05 Å and 4 La at 3.40 Å [distorted cuboctahedron]", "Ga3": "3 Zn (1 at 2.50 and 2 at 2.54 Å), 2 Pd at 2.54 Å and 4 La at 3.31 Å"}, "lowest_mixture_of_other_formulas": [{"formula": "LaZn2Ga2", "space_group": "I4/mmm", "share_of_atoms": 0.656, "formation_energy_eV_per_atom": -0.59, "structure_is_from": "Alexandria"}, {"formula": "La2Pd3Ga5", "space_group": "Ibam", "share_of_atoms": 0.25, "formation_energy_eV_per_atom": -0.854, "structure_is_from": "Alexandria"}, {"formula": "LaPd2Zn3", "space_group": "P6/mmm", "share_of_atoms": 0.075, "formation_energy_eV_per_atom": -0.64, "structure_is_by_analogy": true}, {"formula": "LaGa2", "space_group": "P6/mmm", "share_of_atoms": 0.019, "formation_energy_eV_per_atom": -0.819, "structure_is_from": "the Materials Project"}], "energy_above_that_mixture_meV_per_atom": 32}, "structure": {"cell": {"a": 4.318, "c": 10.476}, "sites": [["La", "2g", 0, 0.5, 0.2491], ["Pd", "1a", 0, 0, 0], ["Zn", "1b", 0.5, 0.5, 0], ["Zn", "2g", 0, 0.5, 0.6334], ["Ga", "1c", 0.5, 0.5, 0.5], ["Ga", "1d", 0, 0, 0.5], ["Ga", "2g", 0, 0.5, 0.8719]], "relaxed_in": "r²SCAN", "before_relaxation": {"source": "a calculated one from the Alexandria database", "space_group": "P-4m2", "cell": {"a": 4.335, "c": 10.62}, "sites": [["La", "2g", 0, 0.5, 0.2491], ["Pd", "1a", 0, 0, 0], ["Zn", "1b", 0.5, 0.5, 0], ["Zn", "2g", 0, 0.5, 0.6341], ["Ga", "1c", 0.5, 0.5, 0.5], ["Ga", "1d", 0, 0, 0.5], ["Ga", "2g", 0, 0.5, 0.8704]]}}, "notes_on_the_results": {"notes": ["The formation energy is relative to double hcp La, fcc Pd (ferromagnetic in r²SCAN, unlike the real metal; the moments lower that metal by about 10 meV per Pd atom), hcp Zn and α-Ga.", "No lower state came from starting with parallel or opposed spins."]}, "run_times": {"relaxation_and_ground_state": ["The learned potential PET-MAD, first guess at the structure, which DFT may not use (10 atoms): 11 s on 4 vCPUs (Intel Xeon).", "r²SCAN single point, 8 runs (10 atoms): from 8 s (192 k-points, light settings) to 37 s (192 k-points, spin-polarised, light settings) on 4 vCPUs (AMD EPYC), summing to 2.5 min.", "r²SCAN single point, 4 runs (20 atoms, spin-polarised, light settings): from 17 s (98 k-points) to 28 s (96 k-points) on 16 vCPUs (AMD EPYC), summing to 85 s.", "r²SCAN relaxation (10 atoms, 196 k-points, 5 steps): 19 s on 4 vCPUs (AMD EPYC).", "r²SCAN relaxation (10 atoms, 432 k-points, 5 steps): 16 s on 16 vCPUs (AMD EPYC).", "r²SCAN single point with band energies (10 atoms, 256 k-points, bands at 115 k-points): 14 s on 16 vCPUs (AMD EPYC).", "Together these used 43 vCPU-minutes."]}}